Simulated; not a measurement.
{"formula": "C32H20Cu2Mo4N4O17", "space_group": "P-1", "property": "effective masses", "method": {"name": "r²SCAN+rVV10 without spin–orbit coupling or phonons, as the bare bands' conductivity masses, averaged over each edge's carriers at 300 K", "program": "The DFT code and BoltzTraP2 26.3.1"}, "notes": ["A carrier's mass is the harmonic mean over directions.", "The distance to the next band is the least at one k-point, among the states within 0.1 eV of the edge.", "A density-of-states mass is that of one band with both spins which would hold as many carriers.", "The moments are held in their order, which a real crystal may have lost at 300 K. Another order, even of nearly the same energy, can halve or double a heavy mass.", "Values are capped at 50 mₑ. A heavier mass is only rough, and the interpolation's noise can make it far too light.", "Coordinates of k are in the reciprocal axes of the conventional cell.", "The remaining notes are on the crystal's structure and ground state.", "r²SCAN binds monovalent Cu in oxides too weakly against divalent Cu and the metal, by about 0.1 eV for each Cu atom in our test against measurement. So it makes Cu₂O unstable against CuO and Cu, though the real one is stable.", "Without a U, the gap in r²SCAN+rVV10 of a compound with moments on an open d shell can be several times too narrow.", "r²SCAN+rVV10 can choose the wrong magnetic order, or give one to a crystal that really has none."], "caution": "Some of these results are doubtful; see the notes after them.", "values": {"electron_mass_mₑ": "over 50", "electron_masses_by_direction_mₑ": {"at 16° from a": 49, "at 15° from [1−11]": "over 50", "at 19° from [011]": "over 50"}, "electron_mass_within_layers_mₑ": "over 50", "electron_density_of_states_mass_mₑ": 8.9, "effective_density_of_conduction_states_at_300_K_per_cm3": 6.6e+20, "conduction_bottom_at": "zone-boundary point k = (0.5, 0.5, 0.5)", "distance_to_the_next_conduction_band_of_its_spin_eV": 0.06, "distance_to_the_conduction_bottom_of_the_other_spin_eV": 0.55, "hole_mass_mₑ": "over 50", "hole_masses_by_direction_mₑ": {"at 10° from the normal to the ac plane": "over 50", "at 14° from c": "over 50", "at 13° from a": "over 50"}, "hole_mass_within_layers_mₑ": "over 50", "hole_density_of_states_mass_mₑ": 11, "effective_density_of_valence_states_at_300_K_per_cm3": 8.8e+20, "valence_top_at": "zone-boundary point k = (0.5, 0, 0)", "distance_to_the_next_valence_band_of_its_spin_eV": 0.01, "distance_to_the_valence_top_of_the_other_spin_eV": 0.1}, "structure": {"cell": {"a": 7.386, "b": 10.142, "c": 11.393, "alpha": 78.69, "beta": 87.56, "gamma": 84.25}, "sites": [["N", "2i", 0.1284, 0.4811, 0.6678], ["N", "2i", 0.1703, 0.2618, 0.5741], ["H", "2i", 0.0533, 0.5735, 0.8096], ["H", "2i", 0.1556, 0.7953, 0.7112], ["H", "2i", 0.1508, 0.0589, 0.595], ["H", "2i", 0.2031, 0.4202, 0.0763], ["H", "2i", 0.2878, 0.8221, 0.5013], ["H", "2i", 0.3091, 0.0429, 0.3956], ["H", "2i", 0.4016, 0.709, 0.3295], ["H", "2i", 0.4181, 0.2474, 0.2702], ["H", "2i", 0.4591, 0.5, 0.2494], ["H", "2i", 0.4417, 0.2625, 0.0113], ["Cu", "2i", 0.0631, 0.294, 0.7335], ["Mo", "2i", 0.1333, 0.9958, 0.1384], ["Mo", "2i", 0.4355, 0.0533, 0.8599], ["C", "2i", 0.1129, 0.5878, 0.72], ["C", "2i", 0.17, 0.7128, 0.6629], ["C", "2i", 0.2, 0.146, 0.5359], ["C", "2i", 0.2048, 0.4932, 0.5565], ["C", "2i", 0.2283, 0.686, 0.0881], ["C", "2i", 0.2307, 0.3742, 0.507], ["C", "2i", 0.2428, 0.7268, 0.5483], ["C", "2i", 0.2648, 0.6146, 0.492], ["C", "2i", 0.2892, 0.1379, 0.4263], ["C", "2i", 0.3219, 0.3758, 0.3956], ["C", "2i", 0.3325, 0.4558, 0.0426], ["C", "2i", 0.3492, 0.2524, 0.3555], ["C", "2i", 0.3539, 0.6152, 0.3782], ["C", "2i", 0.3636, 0.5904, 0.037], ["C", "2i", 0.3844, 0.4997, 0.3333], ["C", "2i", 0.4679, 0.3663, 0.0065], ["O", "1a", 0, 0, 0], ["O", "2i", -0.0109, 0.1169, 0.7583], ["O", "2i", 0.0729, 0.1512, 0.1697], ["O", "2i", 0.0819, 0.6417, 0.136], ["O", "2i", 0.2747, 0.8024, 0.0844], ["O", "2i", 0.3315, 0.2137, 0.8045], ["O", "2i", 0.317, 0.939, 0.8132], ["O", "2i", 0.3533, 0.9497, 0.2372], ["O", "2i", 0.3547, 0.0506, 0.0257]], "relaxed_in": "r²SCAN+rVV10", "starting_structure": "a measured one from the Crystallography Open Database"}, "ground_state": {"method": "r²SCAN+rVV10", "program": "dft", "energy_above_hull_meV_per_atom": 191, "magnetic_order": "ferromagnetic", "kind_of_order_is_decided_in_this_method": false}, "notes_on_the_results": {"notes": ["Electrons, whose edge lies at the zone-boundary point k = (0.5, 0.5, 0.5): 48.7 mₑ at 16° from a, 72 at 15° from [1−11] and 130 at 19° from [011], with a harmonic mean of 71. Within the layers the mass runs from 49.7 mₑ at 6° from a to 110 at 11° from b, with a harmonic mean of 69, or 49.9 with the heavier counted as 50. Their density-of-states mass, that of one band with both spins which would hold as many carriers as all their valleys do, is 8.88 mₑ. At the edge's own wavevector, the next band of its spin lies 0.11 eV higher. Among the states within 0.1 eV of the edge, that vertical distance falls to about 0.06 eV. The other spin's edge lies about 0.55 eV higher.", "Holes, whose edge lies at the zone-boundary point k = (0.5, 0, 0): 69 mₑ at 10° from the normal to the ac plane, 190 at 14° from c and 390 at 13° from a, with a harmonic mean of 130. Within the layers the mass runs from 72 mₑ at 2° from b to 370 at 2° from the normal to the bc plane, with a harmonic mean of 120. Their density-of-states mass, that of one band with both spins which would hold as many carriers as all their valleys do, is 10.7 mₑ. At the edge's own wavevector, the next band of its spin lies 0.05 eV lower. Among the states within 0.1 eV of the edge, that vertical distance falls to about 0.01 eV. The other spin's edge lies about 0.10 eV lower.", "HSE06 puts the conduction bottom at zone-boundary point k = (0, 0.5, 0), so the electrons' masses may differ from these.", "HSE06 puts the valence top at zone-boundary point k = (0, 0.5, 0), so the holes' masses may differ from these.", "The gap of these bands, 1.73 eV, is well under HSE06's, 3.32, but HSE06 can overstate the gaps of such compounds, so either may be the nearer.", "The remaining notes are on the crystal's structure and ground state.", "The magnetic order is undecided, since the lowest states are too close to rank with confidence.", "The gap depends on the order: in r²SCAN+rVV10 and on the same k-points, another state, with opposed spins and no net moment, has a gap that is 0.07 eV wider."], "on_the_method": {"known_error": "We have no test on magnets or on bands as narrow as its electrons' and holes', whose masses depend strongly on the functional, and whose real carriers often hop as small polarons."}}, "run_times": {"this_property": ["r²SCAN+rVV10 single point with band energies, 7 runs (79 atoms, 60 k-points, spin-polarised): from 72 s (bands at 1 k-point) to 4.5 min (bands at 160 k-points) on 16 vCPUs (AMD EPYC), summing to 21 min.", "BoltzTraP2, band interpolation and Boltzmann transport (79 atoms, 7 bands, 37 irreducible k-points): 2 s on 4 vCPUs (AMD EPYC).", "Together these used 5.5 vCPU-hours."]}}